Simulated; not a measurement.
{"formula": "TlCdPaBr6", "space_group": "P-31c", "property": "electric field gradients and quadrupole couplings", "method": {"name": "r²SCAN+rVV10", "program": "dft", "known_error": "In our tests on 74 crystals, none a known magnet or with a U, 83 quadrupole couplings lay typically 10% from the measured ones, but small ones can be far off, and in four salts with nearly degenerate d orbitals Fe's Mössbauer splittings were mostly 1.6 to 3 times too large."}, "notes": ["The gradients are for atoms at rest. Vzz is the tensor's principal value of largest size. A coupling is the size of eQVzz/h, for the isotope's tabulated quadrupole moment Q (Stone, IAEA, INDC(NDS)-0833, 2021).", "Spin–orbit coupling is left out, which can move the gradients at and beside Tl and Pa. In our tests it moved some heavy elements' by next to nothing, and Bi's in Bi₂Se₃ by over half.", "We haven't compared a gradient at Tl with measurement, so the known error doesn't cover it.", "The gradients are those of the magnetic state, whose order, uneven filling of the orbitals or slight distortion can give a site a gradient or an asymmetry that the structure's symmetry forbids. Where it makes a site's atoms differ, the largest is given. An NQR line leaves out the hyperfine field of that order, which would split it.", "The remaining notes are on the crystal's structure and ground state.", "Few compounds of Pa have been made, so a missing competing phase is likelier than usual.", "A partly filled 5f shell has several states in r²SCAN, and a calculation can end in one that is up to 0.1 eV per atom above the lowest, with another gap and another ranking of the magnetic orders.", "r²SCAN puts the filled 5f levels of protactinium too high and the empty ones too low, so the real gap may be much wider than r²SCAN's, as it was by 1.5 to 2 eV in our tests of three dioxides.", "r²SCAN+rVV10 can choose the wrong magnetic order, or give one to a crystal that really has none."], "caution": "Some of these results are doubtful; see the notes after them.", "values": {"sites": {"Tl": {"Vzz_1e21_V_per_m2": 5.05, "asymmetry": 0.0}, "Cd": {"Vzz_1e21_V_per_m2": 1.81, "asymmetry": 0.0}, "Pa": {"Vzz_1e21_V_per_m2": null}, "Br": {"Vzz_1e21_V_per_m2": 12.8, "asymmetry": 0.82, "Vzz_axis": "towards a neighbouring Cd", "isotope": "79Br", "quadrupole_coupling_size_MHz": 95.3, "highest_NQR_line_MHz": 52.7}}}, "structure": {"cell": {"a": 7.719, "c": 12.399}, "sites": [["Tl", "2c", "1/3", "2/3", 0.25], ["Cd", "2b", 0, 0, 0], ["Pa", "2d", "2/3", "1/3", 0.25], ["Br", "12i", 0.0448, 0.3581, 0.6189]], "relaxed_in": "r²SCAN+rVV10", "starting_structure": "a calculated one from the Alexandria database"}, "ground_state": {"method": "r²SCAN+rVV10", "program": "dft", "energy_above_hull_meV_per_atom": 145, "magnetic_order": "ferromagnetic"}, "notes_on_the_results": {"notes": ["In 10²¹ V/m², Vzz comes out as +0.94 (asymmetry 0.00) at Pa. That isn't given as a value, since the f shell may be partly filled, and this calculation can't be relied on for which of its orbitals are filled.", "By Löwdin's projections, Br's p orbital along the axis of Vzz holds 1.73 electrons, and the two across it 1.81 each on average. These counts move charge from anions to cations, so they compare only between sites with like neighbours, and to about 0.03 electron. In our tests an imbalance of under 0.2 electron followed the gradient poorly.", "Where the asymmetry is near 1, Vzz's sign and axis say little.", "The remaining notes are on the crystal's structure and ground state.", "The ground state's moments on protactinium are the spins alone, without the orbital moments that spin–orbit coupling brings. The real moments on protactinium, and their order, may be quite different, or they may vanish."]}, "run_times": {"this_property": ["r²SCAN+rVV10 single point with electric field gradients (18 atoms, 75 k-points, spin-polarised): 27 s on 16 vCPUs (Intel Xeon).", "r²SCAN+rVV10 single point (18 atoms, 75 k-points, spin-polarised): 50 s on 16 vCPUs (Intel Xeon).", "Together these used 21 vCPU-minutes."]}}